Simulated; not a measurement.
{"formula": "ReSi", "space_group": "P2_13", "property": "relaxed structure and ground state", "method": {"name": "r²SCAN+D3", "program": "dft", "in_general": "The crystal is relaxed with density functional theory in a plane-wave PAW code, using r²SCAN+D3, with spin. That is r²SCAN, a meta-GGA functional, with the D3(BJ) correction for dispersion forces. DFT starts from a learned potential's guess (PET-MAD or PET-OMat) where that lies near the starting structure, and from the starting structure too where the guess goes far. A few collinear magnetic orders are tried wherever a moment survives, and the relaxation keeps the starting symmetry unless such an order lowers it. All this is at 0 K, for perfectly ordered crystals, without zero-point energy, spin–orbit coupling or a Hubbard U. D3 adds an attraction between pairs of atoms, whose strength goes by their elements and their numbers of neighbours. It is used with Becke–Johnson damping and without its three-body term. D4 has one, but its pair terms differ too, since they depend on charges and have other fitted numbers. In the binding between layers, chains or molecules, that difference outweighed the triples in about half of 38 crystals that we compared. For some elements the pairs' strength can change abruptly with the number of neighbours, which put steps of up to 75 meV per atom in the energies of their measured crystals as we scaled the cells. Such steps turned up with Cr, Mn, Fe, Co, Ni, Ge, Mo, Tc, Ru, Pd, In, Sn, W, Re, Tl and Pb, though seldom with some of them."}, "notes": ["The dispersion term of r²SCAN+D3 can change abruptly with an atom's number of neighbours. As we scaled measured crystals' cells, this put steps of up to 8 meV per atom in the energies of some with Re. We didn't check this crystal or its elements' references for such a step. One could make its cell and energy wrong."], "structure": {"cell": {"a": 4.749}, "sites": [["Re", "4a", 0.1151, 0.1151, 0.1151], ["Si", "4a", 0.4053, 0.4053, 0.4053]], "relaxed_in": "r²SCAN+D3", "starting_structure": "a measured one from the Crystallography Open Database", "before_relaxation": {"space_group": "P2_13", "cell": {"a": 4.775}, "sites": [["Re", "4a", 0.11, 0.11, 0.11], ["Si", "4a", 0.41, 0.41, 0.41]]}}, "values": {"volume_Å3_per_atom": 13.39, "density_g_per_cm3": 13.29, "formation_energy_eV_per_atom": -0.339, "band_gap_eV": 0.0, "magnetic_order": "none"}, "measured": ["Measured at an unlisted temperature: a = 4.775 Å (McNees and Searcy, Journal of the American Chemical Society 77, 5290, 1955; COD 4124670). The relaxed volume is 1.6% smaller. In the measured cell, the relaxed fractional coordinates put every atom within 0.05 Å of its measured place."], "notes_on_the_results": {"notes": ["Relaxed ReSi: space group P2_13, 8 atoms in the primitive cell, 13.39 Å³ per atom, 13.29 g/cm³", "Neighbours: Re has 7 Si (1 at 2.39, 3 at 2.49 and 3 at 2.67 Å) and 6 Re at 2.91 Å. Si has 7 Re (1 at 2.39, 3 at 2.49 and 3 at 2.67 Å). The shortest Si–Si distance is 2.94 Å.", "Formation energy: −0.339 eV per atom, from hcp Re (space group P6_3/mmc) and Si (space group Fd-3m).", "Magnetism: no moments. No lower state came from starting with parallel or opposed spins.", "Band gap (r²SCAN+D3): none, so it is a metal. The density of states at the Fermi level, averaged over about 0.1 eV, is 0.61 per eV per atom."]}, "run_times": {"this_calculation": ["r²SCAN+D3 single point, 6 runs (8 atoms): from 5 s (432 k-points, light settings) to 8 s (864 k-points) on 4 vCPUs (AMD EPYC), summing to 40 s.", "r²SCAN+D3 single point, 5 runs (spin-polarised, light settings): from 9 s (16 atoms, 6×6×6 k-mesh) to 35 s (8 atoms, 432 k-points) on 16 vCPUs, summing to 1.8 min.", "r²SCAN+D3 relaxation (8 atoms, 432 k-points, 4 steps): 8 s on 4 vCPUs (AMD EPYC).", "r²SCAN+D3 single point with band energies (8 atoms, 432 k-points, bands at 121 k-points): 11 s on 4 vCPUs (AMD EPYC).", "s-dftd3, D3 dispersion energies at several volumes (8 atoms): 1 s on 4 vCPUs (Intel Xeon).", "Together these used 33 vCPU-minutes."]}}